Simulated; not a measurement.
{"formula": "C20H32CoN6O12", "space_group": "P-1", "property": "effective masses", "method": {"name": "r²SCAN+rVV10 without spin–orbit coupling or phonons, as the bare bands' conductivity masses, averaged over each edge's carriers at 300 K", "program": "The DFT code and BoltzTraP2 26.3.1"}, "notes": ["A carrier's mass is the harmonic mean over directions.", "The distance to the next band is the least at one k-point, among the states within 0.1 eV of the edge.", "A density-of-states mass is that of one band with both spins which would hold as many carriers.", "The moments are held in their order, which a real crystal may have lost at 300 K. Another order, even of nearly the same energy, can halve or double a heavy mass.", "Values are capped at 50 mₑ. A heavier mass is only rough, and the interpolation's noise can make it far too light.", "Coordinates of k are in the reciprocal axes of the conventional cell.", "The remaining notes are on the crystal's structure and ground state.", "Without a U, the gap in r²SCAN+rVV10 of a compound with moments on an open d shell can be several times too narrow.", "r²SCAN+rVV10 can choose the wrong magnetic order, or give one to a crystal that really has none."], "caution": "Some of these results are doubtful; see the notes after them.", "structure": {"cell": {"a": 7.616, "b": 8.455, "c": 10.689, "alpha": 93.43, "beta": 100.83, "gamma": 109.43}, "sites": [["N", "2i", 0.1253, 0.823, 0.9748], ["N", "2i", 0.2938, 0.9115, 0.6507], ["N", "2i", 0.3702, 0.4441, 0.6136], ["H", "2i", 0.0148, 0.5606, 0.1993], ["H", "2i", -0.0148, 0.1307, 0.7807], ["H", "2i", 0.0795, 0.3955, 0.6039], ["H", "2i", 0.1527, 0.0572, 0.8007], ["H", "2i", 0.152, 0.4268, 0.457], ["H", "2i", 0.1816, 0.8496, 0.4129], ["H", "2i", 0.2131, 0.6031, 0.5769], ["H", "2i", 0.243, 0.1952, 0.5244], ["H", "2i", 0.3154, 0.4671, 0.9008], ["H", "2i", 0.2855, 0.5652, 0.2681], ["H", "2i", 0.3222, 0.9299, 0.3292], ["H", "2i", 0.3869, 0.9518, 0.0958], ["H", "2i", 0.4008, 0.2239, 0.6768], ["H", "2i", 0.4942, 0.2802, 0.5397], ["H", "2i", 0.5262, 0.7334, 0.0493], ["H", "2i", 0.4933, 0.6836, 0.7107], ["Co", "1a", 0, 0, 0], ["C", "2i", -0.0136, 0.316, 0.108], ["C", "2i", 0.0784, 0.5532, 0.8639], ["C", "2i", 0.1936, 0.4697, 0.56], ["C", "2i", 0.1792, 0.3122, 0.1639], ["C", "2i", 0.2641, 0.569, 0.9208], ["C", "2i", 0.3033, 0.8376, 0.0298], ["C", "2i", 0.3154, 0.4507, 0.2492], ["C", "2i", 0.3795, 0.7142, 1.0042], ["C", "2i", 0.3776, 0.276, 0.5866], ["C", "2i", 0.4866, 0.4362, 0.3074], ["O", "2i", 0.0965, 0.1275, 0.8442], ["O", "2i", 0.1332, 0.8677, 0.5755], ["O", "2i", 0.2115, 0.1798, 0.1312], ["O", "2i", 0.1984, 0.8423, 0.3244], ["O", "2i", 0.3139, 0.9641, 0.7664], ["O", "2i", 0.4347, 0.9027, 0.6101]], "relaxed_in": "r²SCAN+rVV10", "starting_structure": "a measured one from the Crystallography Open Database"}, "values": {"electron_mass_mₑ": 4.5, "electron_masses_by_direction_mₑ": {"at 4° from b": 1.9, "at 9° from the normal to the bc plane": 9.9, "at 8° from c": 22}, "electron_density_of_states_mass_mₑ": 4.2, "effective_density_of_conduction_states_at_300_K_per_cm3": 2.1e+20, "conduction_bottom_at": "zone-boundary point k = (0.5, 0, −0.5)", "distance_to_the_next_conduction_band_of_its_spin_eV": 0.22, "distance_to_the_conduction_bottom_of_the_other_spin_eV": 0.01, "hole_mass_mₑ": "over 50", "hole_masses_by_direction_mₑ": {"at 12° from b": 32, "at 18° from the normal to the bc plane": "over 50", "at 19° from c": "over 50"}, "hole_density_of_states_mass_mₑ": 10, "effective_density_of_valence_states_at_300_K_per_cm3": 8e+20, "valence_top_at": "zone-boundary point k = (0, 0, 0.5)", "distance_to_the_next_valence_band_of_its_spin_eV": 0.07, "distance_to_the_valence_top_of_the_other_spin_eV": 0.11}, "ground_state": {"method": "r²SCAN+rVV10", "program": "dft", "energy_above_hull_meV_per_atom": 281, "magnetic_order": "ferromagnetic", "kind_of_order_is_decided_in_this_method": false}, "notes_on_the_results": {"notes": ["Holes, whose edge lies at the zone-boundary point k = (0, 0, 0.5): 32.3 mₑ at 12° from b, 58 at 18° from the normal to the bc plane and 180 at 19° from c, with a harmonic mean of 56. Their density-of-states mass, that of one band with both spins which would hold as many carriers as all their valleys do, is 10.1 mₑ. At the edge's own wavevector, the next band of its spin lies 0.10 eV lower. Among the states within 0.1 eV of the edge, that vertical distance falls to about 0.07 eV. The other spin's edge lies about 0.11 eV lower.", "HSE06 puts the valence top at zone-boundary point k = (−0.5, 0.5, 0.5), so the holes' masses may differ from these.", "The gap of these bands, 1.38 eV, is well under HSE06's, 2.71, but HSE06 can overstate the gaps of such compounds, so either may be the nearer.", "The remaining notes are on the crystal's structure and ground state.", "Its volume ends 7% smaller than in the measured structure from which it began. The calculation leaves out thermal and zero-point expansion.", "The magnetic order is undecided, since the lowest states are too close to rank with confidence. The spins lie 7.6 Å or more apart and hardly couple, so they would be paramagnetic at all but the lowest temperatures.", "With one of its ions in another spin state, the crystal lies lower than in the state to which the values belong."], "on_the_method": {"known_error": "We have no test on magnets or on crystals of molecules or on bands as narrow as its electrons' and holes', whose masses depend strongly on the functional, and whose real carriers often hop as small polarons."}}, "run_times": {"this_property": ["r²SCAN+rVV10 single point with band energies, 5 runs (71 atoms, 75 k-points, spin-polarised): from 2.6 min (bands at 295 k-points) to 5.0 min (bands at 320 k-points) on 16 vCPUs, summing to 18 min.", "BoltzTraP2, band interpolation and Boltzmann transport (71 atoms, 8 bands, 339 irreducible k-points): 4 s on 4 vCPUs (Intel Xeon).", "Together these used 4.8 vCPU-hours."]}}